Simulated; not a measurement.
{"formula": "C14H18Cl2N2Pd", "space_group": "P-1", "property": "Bader charges", "method": {"name": "r²SCAN+rVV10, with Bader's analysis of the density", "program": "our DFT code", "known_error": "In our tests on over 100 crystals, our DFT code's and VASP's mean charges of an element differed by 0.01 e in the median, and by about 0.3 e at most, in perchlorates, where our DFT code's match a calculation with all the electrons."}, "notes": ["Sites are numbered by element in the order of the structure's list, and are given only where an element's atoms differ by 0.05 e or more.", "A Bader charge is not an oxidation state: in a salt it's usually smaller, and in an alloy it also counts how the atoms share the space.", "Our own script averages the atoms' charges, and gives any maximum of the density on a bond between two like atoms of a non-metal or metalloid to those atoms.", "The remaining notes are on the crystal's structure and ground state.", "In a crystal of molecules, the gap in r²SCAN+rVV10 was typically 35 to 45% narrower than by G₀W₀ in our tests."], "values": {"mean_charges_e": {"N": -1.26, "H": 0.06, "Pd": 0.74, "C": 0.13, "Cl": -0.58}, "charges_of_unlike_sites_e": {"H1": 0.06, "H2": 0.04, "H3": 0.03, "H4": 0.1, "H5": 0.05, "H6": 0.09, "H7": 0.05, "H8": 0.08, "H9": 0.05, "C1": -0.02, "C2": 0.51, "C3": -0.03, "C4": -0.04, "C5": -0.02, "C6": 0.51, "C7": -0.01}, "mean_basin_volumes_Å3": {"N": 11.3, "H": 6.4, "Pd": 16.4, "C": 9.6, "Cl": 33.3}}, "structure": {"cell": {"a": 7.731, "b": 7.497, "c": 7.791, "alpha": 115.05, "beta": 113.49, "gamma": 94.83}, "sites": [["N", "2i", 0.2747, 0.1101, 0.2592], ["H", "2i", 0.0415, 0.235, 0.4568], ["H", "2i", 0.0711, 0.3825, 0.3383], ["H", "2i", 0.2049, 0.4918, 0.6232], ["H", "2i", 0.1951, 0.6509, 0.2653], ["H", "2i", 0.2519, 0.7127, 0.9971], ["H", "2i", 0.2778, 0.9584, 0.6173], ["H", "2i", 0.2926, 0.8698, 0.8924], ["H", "2i", 0.4643, 0.5076, 0.2256], ["H", "2i", 0.4908, 0.7923, 0.0273], ["Pd", "1a", 0, 0, 0], ["C", "2i", 0.1487, 0.3507, 0.4687], ["C", "2i", 0.3143, 0.2716, 0.45], ["C", "2i", 0.3447, 0.7182, 0.3994], ["C", "2i", 0.3608, 0.8396, 0.0258], ["C", "2i", 0.3894, 0.8877, 0.5945], ["C", "2i", 0.4177, 0.0271, 0.2358], ["C", "2i", 0.4949, 0.6396, 0.3766], ["Cl", "2i", 0.1111, 0.2012, 0.8825]], "relaxed_in": "r²SCAN+rVV10", "starting_structure": "a measured one from the Crystallography Open Database"}, "ground_state": {"method": "r²SCAN+rVV10", "program": "our DFT code", "energy_above_hull_meV_per_atom": 148, "magnetic_order": "none"}, "notes_on_the_results": {"notes": ["The remaining notes are on the crystal's structure and ground state.", "Its volume ends 9% smaller and its cell's b ends 7% shorter than in the measured structure from which it began. The calculation leaves out thermal and zero-point expansion."]}, "run_times": {"this_property": ["Our DFT code, r²SCAN+rVV10 single point with Bader charges (37 atoms, 120 k-points): 21 s on 16 vCPUs (AMD EPYC)."]}}